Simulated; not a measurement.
{"formula": "HfTiN2", "space_group": "R-3m", "property": "band gap", "method": {"name": "HSE06, without phonons or spin–orbit coupling", "program": "dft", "known_error": "In our tests HSE06 closed several narrow gaps, of up to 0.3 eV, and an optical one of 0.75 eV. A zero can also be false where the real crystal has a lower symmetry."}, "notes": ["The calculation keeps the crystal's symmetry, so it could miss a gap that needs orbitals or charges to order, or atoms to pair."], "structure": {"cell": {"a": 3.119, "c": 15.106}, "sites": [["Hf", "3a", 0, 0, 0], ["Ti", "3b", 0, 0, 0.5], ["N", "6c", 0, 0, 0.2474]], "relaxed_in": "r²SCAN", "starting_structure": "a calculated one from the Materials Project"}, "values": {"band_gap_eV": 0.0}, "ground_state": {"method": "r²SCAN", "program": "dft", "energy_above_hull_meV_per_atom": 41, "band_gap_eV": 0.0, "band_gap_with_spin_orbit_eV": 0.0, "magnetic_order": "none"}, "run_times": {"this_property": ["HSE06 single point with band energies (4 atoms, 432 k-points, bands at 9 k-points): 48 s on 16 vCPUs (Intel Xeon).", "HSE06 single point (4 atoms, 432 k-points): 15 s on 16 vCPUs (Intel Xeon).", "Together these used 17 vCPU-minutes."]}}